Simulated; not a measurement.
{"material": "amorphous Lu₀.₈Si₀.₂O₁.₆ on 4H-SiC", "family": "amorphous insulators on GaN and silicon carbide", "design": {"channel": "4H-SiC", "host": "Lu", "guest": "Si", "share": 0.2, "nitrogen": 0}, "what": "one periodic stack of amorphous Lu₀.₈Si₀.₂O₁.₆ and 4H-SiC(0001), with two interfaces", "formula": "Lu28C120H24O68Si127", "method": "Quenched from the melt with the learned potential PET-MAD, and partly relaxed in r²SCAN with the channel's inner planes held. The barriers use this stack's line-up, HSE06 edges for the channel, and dielectric-dependent PBE0 edges for the vibrating glass. The channel is two mirrored halves, whose backs are capped with hydrogen and face each other across a gap.", "check_against_measurements": {"summary": "Barriers for holes were compared with 18 photoemission values from three groups, mostly of simple oxides on GaN. A change of insulator within one group's values was 0.63 eV off, against 1.03 eV for predicting no change, but among the metal oxides alone it was hardly better than predicting no change. Barriers for electrons failed the same check (1.6 eV off, no better than no change), and oxynitrides, the interface's own dipole and the other properties are unchecked.", "properties": {"barrier for holes": {"bar": "missed, with an error in a change of 0.63 eV, where 0.5 was allowed and predicting no change gives 1.03", "least_change_taken_as_resolved": "0.65 eV"}}, "failed": {"barrier for electrons": "an error in a change of 1.63 eV, against a bar of 0.50 and 1.60 for predicting no change"}}, "known_limit": "Against 12 measured cases on GaN and SiC, ten of this method's conduction edges were within about 0.8 eV, as often high as low. MgO's was about 3 eV too low, and that of an oxide of Al and Ti 1.5 eV too high. So a change in the barrier for electrons between insulators was no better than predicting none.", "caveats": ["By our own rule, a cell is partly crystallised if its cations' strongest Bragg peak is over half a perfect crystal's. Glassy ones have 0.15 to 0.4 of it, and some lie between.", "The hybrid's gaps of these glasses can miss those of real films by about 2 eV either way. Silica's is 9.9 eV against a measured 8.9 (Afanas'ev and Stesmans, 2000), and MgO's barriers on GaN are 2.3 eV for holes and 0.1 for electrons, against a measured 1.2 and 2.8 (Supardan and colleagues, 2019)."], "quench_ps": 13.8, "partly_crystallised": false, "strongest_bragg_peak_of_the_cations": 0.259, "barriers_ev": {"electrons": 0.354, "holes": 2.6}, "r2scan_gap_at_one_k_point_ev": 2.912, "largest_force_left_ev_angstrom": 0.059, "structure_from_learned_potential": {"lattice_angstrom": [[9.228, 5.328, 0.0], [-9.228, 5.328, 0.0], [0.0, 0.0, 43.944]], "sites_fractional": [["Si", 0.9968, 0.5017, 0.6233], ["Si", 0.1689, 0.8377, 0.6246], ["Si", 0.9987, 0.0001, 0.6272], ["Si", 0.1651, 0.3328, 0.624], ["Si", 0.3299, 0.6652, 0.6258], ["Si", 0.3344, 0.1677, 0.6228], ["Si", 0.4973, 0.4994, 0.6228], ["Si", 0.6677, 0.8307, 0.6238], ["Si", 0.5016, 0.0035, 0.6238], ["Si", 0.666, 0.3389, 0.6234], ["Si", 0.8317, 0.6669, 0.6218], ["Si", 0.8357, 0.1653, 0.6229], ["C", 0.1662, 0.6688, 0.6103], ["C", 0.3347, 0.0007, 0.6094], ["C", 0.1649, 0.1656, 0.6103], ["C", 0.3307, 0.5007, 0.6096], ["C", 0.4993, 0.8335, 0.611], ["C", 0.4986, 0.3341, 0.6085], ["C", 0.6646, 0.6655, 0.6084], ["C", 0.8336, 0.9977, 0.6097], ["C", 0.6679, 0.1691, 0.6099], ["C", 0.8328, 0.5013, 0.6083], ["C", 0.0016, 0.8361, 0.6103], ["C", 0.0001, 0.3353, 0.6095], ["Si", 0.1667, 0.6672, 0.5668], ["Si", 0.3334, 0.9998, 0.5663], ["Si", 0.1658, 0.1661, 0.5669], ["Si", 0.3326, 0.5002, 0.5666], ["Si", 0.4997, 0.8332, 0.567], ["Si", 0.4997, 0.3335, 0.566], ["Si", 0.6661, 0.6665, 0.5659], ["Si", 0.8337, 0.9993, 0.5667], ["Si", 0.6667, 0.1669, 0.5666], ["Si", 0.8333, 0.5, 0.5659], ["Si", 0.0007, 0.8345, 0.5669], ["Si", 0.0002, 0.3339, 0.5664], ["C", 0.1667, 0.5, 0.5521], ["C", 0.3333, 0.8333, 0.5521], ["C", 0.1667, 1.0, 0.5521], ["C", 0.3333, 0.3333, 0.5521], ["C", 0.5, 0.6667, 0.5521], ["C", 0.5, 0.1667, 0.5521], ["C", 0.6667, 0.5, 0.5521], ["C", 0.8333, 0.8333, 0.5521], ["C", 0.6667, 1.0, 0.5521], ["C", 0.8333, 0.3333, 0.5521], ["C", 0.0, 0.6667, 0.5521], ["C", 0.0, 0.1667, 0.5521], ["Si", 0.1667, 0.5, 0.509], ["Si", 0.3333, 0.8333, 0.509], ["Si", 0.1667, 1.0, 0.509], ["Si", 0.3333, 0.3333, 0.509], ["Si", 0.5, 0.6667, 0.509], ["Si", 0.5, 0.1667, 0.509], ["Si", 0.6667, 0.5, 0.509], ["Si", 0.8333, 0.8333, 0.509], ["Si", 0.6667, 1.0, 0.509], ["Si", 0.8333, 0.3333, 0.509], ["Si", 0.0, 0.6667, 0.509], ["Si", 0.0, 0.1667, 0.509], ["C", 0.1667, 0.6667, 0.4947], ["C", 0.3333, 0.0, 0.4947], ["C", 0.1667, 0.1667, 0.4947], ["C", 0.3333, 0.5, 0.4947], ["C", 0.5, 0.8333, 0.4947], ["C", 0.5, 0.3333, 0.4947], ["C", 0.6667, 0.6667, 0.4947], ["C", 0.8333, 0.0, 0.4947], ["C", 0.6667, 0.1667, 0.4947], ["C", 0.8333, 0.5, 0.4947], ["C", 0.0, 0.8333, 0.4947], ["C", 0.0, 0.3333, 0.4947], ["Si", 0.1667, 0.6667, 0.4517], ["Si", 0.3333, 0.0, 0.4517], ["Si", 0.1667, 0.1667, 0.4517], ["Si", 0.3333, 0.5, 0.4517], ["Si", 0.5, 0.8333, 0.4517], ["Si", 0.5, 0.3333, 0.4517], ["Si", 0.6667, 0.6667, 0.4517], ["Si", 0.8333, 0.0, 0.4517], ["Si", 0.6667, 0.1667, 0.4517], ["Si", 0.8333, 0.5, 0.4517], ["Si", 0.0, 0.8333, 0.4517], ["Si", 0.0, 0.3333, 0.4517], ["C", 1.0, 0.5, 0.4375], ["C", 0.1667, 0.8333, 0.4375], ["C", 0.0, 0.0, 0.4375], ["C", 0.1667, 0.3333, 0.4375], ["C", 0.3333, 0.6667, 0.4375], ["C", 0.3333, 0.1667, 0.4375], ["C", 0.5, 0.5, 0.4375], ["C", 0.6667, 0.8333, 0.4375], ["C", 0.5, 1.0, 0.4375], ["C", 0.6667, 0.3333, 0.4375], ["C", 0.8333, 0.6667, 0.4375], ["C", 0.8333, 0.1667, 0.4375], ["Si", 1.0, 0.5, 0.3944], ["Si", 0.1667, 0.8333, 0.3944], ["Si", 0.0, 0.0, 0.3944], ["Si", 0.1667, 0.3333, 0.3944], ["Si", 0.3333, 0.6667, 0.3944], ["Si", 0.3333, 0.1667, 0.3944], ["Si", 0.5, 0.5, 0.3944], ["Si", 0.6667, 0.8333, 0.3944], ["Si", 0.5, 1.0, 0.3944], ["Si", 0.6667, 0.3333, 0.3944], ["Si", 0.8333, 0.6667, 0.3944], ["Si", 0.8333, 0.1667, 0.3944], ["C", 0.1667, 0.6667, 0.3801], ["C", 0.3333, 0.0, 0.3801], ["C", 0.1667, 0.1667, 0.3801], ["C", 0.3333, 0.5, 0.3801], ["C", 0.5, 0.8333, 0.3801], ["C", 0.5, 0.3333, 0.3801], ["C", 0.6667, 0.6667, 0.3801], ["C", 0.8333, 0.0, 0.3801], ["C", 0.6667, 0.1667, 0.3801], ["C", 0.8333, 0.5, 0.3801], ["C", 0.0, 0.8333, 0.3801], ["C", 0.0, 0.3333, 0.3801], ["H", 0.1667, 0.6667, 0.3557], ["H", 0.3333, 0.0, 0.3557], ["H", 0.1667, 0.1667, 0.3557], ["H", 0.3333, 0.5, 0.3557], ["H", 0.5, 0.8333, 0.3557], ["H", 0.5, 0.3333, 0.3557], ["H", 0.6667, 0.6667, 0.3557], ["H", 0.8333, 0.0, 0.3557], ["H", 0.6667, 0.1667, 0.3557], ["H", 0.8333, 0.5, 0.3557], ["H", 0.0, 0.8333, 0.3557], ["H", 0.0, 0.3333, 0.3557], ["Si", 0.9987, 0.5041, 0.9998], ["Si", 0.1641, 0.8341, 0.0015], ["Si", 0.0021, 0.0025, 0.0003], ["Si", 0.1647, 0.3373, 0.0007], ["Si", 0.3291, 0.669, 0.9993], ["Si", 0.3365, 0.1649, 0.0047], ["Si", 0.4961, 0.4987, 0.9985], ["Si", 0.6626, 0.8338, 0.9982], ["Si", 0.4969, 0.003, 0.0006], ["Si", 0.6621, 0.3322, 0.9996], ["Si", 0.8309, 0.6689, 0.9971], ["Si", 0.8344, 0.1687, 0.9996], ["C", 0.1636, 0.6667, 0.015], ["C", 0.3319, 0.997, 0.0166], ["C", 0.1679, 0.1696, 0.0144], ["C", 0.332, 0.5026, 0.0138], ["C", 0.4989, 0.8359, 0.0133], ["C", 0.5005, 0.3359, 0.0154], ["C", 0.6646, 0.6679, 0.0124], ["C", 0.832, 1.0, 0.0132], ["C", 0.6664, 0.1677, 0.0139], ["C", 0.8297, 0.5013, 0.0126], ["C", 0.9957, 0.8333, 0.0141], ["C", 0.998, 0.3363, 0.0143], ["Si", 0.1661, 0.6662, 0.0575], ["Si", 0.3333, 0.9988, 0.0585], ["Si", 0.1666, 0.1672, 0.0576], ["Si", 0.3333, 0.5006, 0.0569], ["Si", 0.5, 0.8338, 0.0569], ["Si", 0.5009, 0.3347, 0.0578], ["Si", 0.6667, 0.6671, 0.0563], ["Si", 0.8327, 0.9994, 0.0568], ["Si", 0.6668, 0.1669, 0.0572], ["Si", 0.8326, 0.5005, 0.0566], ["Si", 0.9984, 0.8328, 0.0571], ["Si", 0.9996, 0.3342, 0.0573], ["C", 0.1667, 0.5, 0.0715], ["C", 0.3333, 0.8333, 0.0715], ["C", 0.1667, 1.0, 0.0715], ["C", 0.3333, 0.3333, 0.0715], ["C", 0.5, 0.6667, 0.0715], ["C", 0.5, 0.1667, 0.0715], ["C", 0.6667, 0.5, 0.0715], ["C", 0.8333, 0.8333, 0.0715], ["C", 0.6667, 1.0, 0.0715], ["C", 0.8333, 0.3333, 0.0715], ["C", 0.0, 0.6667, 0.0715], ["C", 0.0, 0.1667, 0.0715], ["Si", 0.1667, 0.5, 0.1146], ["Si", 0.3333, 0.8333, 0.1146], ["Si", 0.1667, 1.0, 0.1146], ["Si", 0.3333, 0.3333, 0.1146], ["Si", 0.5, 0.6667, 0.1146], ["Si", 0.5, 0.1667, 0.1146], ["Si", 0.6667, 0.5, 0.1146], ["Si", 0.8333, 0.8333, 0.1146], ["Si", 0.6667, 1.0, 0.1146], ["Si", 0.8333, 0.3333, 0.1146], ["Si", 0.0, 0.6667, 0.1146], ["Si", 0.0, 0.1667, 0.1146], ["C", 0.1667, 0.6667, 0.1289], ["C", 0.3333, 0.0, 0.1289], ["C", 0.1667, 0.1667, 0.1289], ["C", 0.3333, 0.5, 0.1289], ["C", 0.5, 0.8333, 0.1289], ["C", 0.5, 0.3333, 0.1289], ["C", 0.6667, 0.6667, 0.1289], ["C", 0.8333, 0.0, 0.1289], ["C", 0.6667, 0.1667, 0.1289], ["C", 0.8333, 0.5, 0.1289], ["C", 0.0, 0.8333, 0.1289], ["C", 0.0, 0.3333, 0.1289], ["Si", 0.1667, 0.6667, 0.1719], ["Si", 0.3333, 0.0, 0.1719], ["Si", 0.1667, 0.1667, 0.1719], ["Si", 0.3333, 0.5, 0.1719], ["Si", 0.5, 0.8333, 0.1719], ["Si", 0.5, 0.3333, 0.1719], ["Si", 0.6667, 0.6667, 0.1719], ["Si", 0.8333, 0.0, 0.1719], ["Si", 0.6667, 0.1667, 0.1719], ["Si", 0.8333, 0.5, 0.1719], ["Si", 0.0, 0.8333, 0.1719], ["Si", 0.0, 0.3333, 0.1719], ["C", 1.0, 0.5, 0.1861], ["C", 0.1667, 0.8333, 0.1861], ["C", 0.0, 0.0, 0.1861], ["C", 0.1667, 0.3333, 0.1861], ["C", 0.3333, 0.6667, 0.1861], ["C", 0.3333, 0.1667, 0.1861], ["C", 0.5, 0.5, 0.1861], ["C", 0.6667, 0.8333, 0.1861], ["C", 0.5, 1.0, 0.1861], ["C", 0.6667, 0.3333, 0.1861], ["C", 0.8333, 0.6667, 0.1861], ["C", 0.8333, 0.1667, 0.1861], ["Si", 1.0, 0.5, 0.2292], ["Si", 0.1667, 0.8333, 0.2292], ["Si", 0.0, 0.0, 0.2292], ["Si", 0.1667, 0.3333, 0.2292], ["Si", 0.3333, 0.6667, 0.2292], ["Si", 0.3333, 0.1667, 0.2292], ["Si", 0.5, 0.5, 0.2292], ["Si", 0.6667, 0.8333, 0.2292], ["Si", 0.5, 1.0, 0.2292], ["Si", 0.6667, 0.3333, 0.2292], ["Si", 0.8333, 0.6667, 0.2292], ["Si", 0.8333, 0.1667, 0.2292], ["C", 0.1667, 0.6667, 0.2435], ["C", 0.3333, 0.0, 0.2435], ["C", 0.1667, 0.1667, 0.2435], ["C", 0.3333, 0.5, 0.2435], ["C", 0.5, 0.8333, 0.2435], ["C", 0.5, 0.3333, 0.2435], ["C", 0.6667, 0.6667, 0.2435], ["C", 0.8333, 0.0, 0.2435], ["C", 0.6667, 0.1667, 0.2435], ["C", 0.8333, 0.5, 0.2435], ["C", 0.0, 0.8333, 0.2435], ["C", 0.0, 0.3333, 0.2435], ["H", 0.1667, 0.6667, 0.2679], ["H", 0.3333, 0.0, 0.2679], ["H", 0.1667, 0.1667, 0.2679], ["H", 0.3333, 0.5, 0.2679], ["H", 0.5, 0.8333, 0.2679], ["H", 0.5, 0.3333, 0.2679], ["H", 0.6667, 0.6667, 0.2679], ["H", 0.8333, 0.0, 0.2679], ["H", 0.6667, 0.1667, 0.2679], ["H", 0.8333, 0.5, 0.2679], ["H", 0.0, 0.8333, 0.2679], ["H", 0.0, 0.3333, 0.2679], ["O", 0.8347, 0.1564, 0.9034], ["Lu", 0.6592, 0.6277, 0.6921], ["O", 0.7173, 0.3516, 0.769], ["O", 0.5783, 0.14, 0.9131], ["O", 0.3405, 0.1656, 0.66], ["O", 0.0445, 0.8092, 0.8721], ["Lu", 0.9082, 0.0771, 0.701], ["Lu", 0.7519, 0.149, 0.7532], ["O", 0.5045, 0.0119, 0.6622], ["O", 0.1639, 0.3328, 0.9036], ["O", 0.8265, 0.6639, 0.6587], ["O", 0.0427, 0.6745, 0.7719], ["O", 0.1307, 0.6401, 0.7185], ["O", 0.57, 0.4944, 0.8811], ["O", 0.0621, 0.9515, 0.8164], ["O", 0.8226, 0.609, 0.8133], ["O", 0.5724, 0.529, 0.7787], ["Lu", 0.0285, 0.6955, 0.9333], ["O", 0.4661, 0.6381, 0.8357], ["Lu", 0.5159, 0.8334, 0.6884], ["O", 0.4931, 0.4897, 0.9619], ["Lu", 0.6091, 0.5555, 0.8261], ["O", 0.788, 0.8185, 0.9026], ["O", 0.9926, 0.0009, 0.6643], ["O", 0.2334, 0.5804, 0.7705], ["O", 0.4593, 0.6638, 0.9091], ["O", 0.6579, 0.8369, 0.9599], ["Lu", 0.4881, 0.2655, 0.7497], ["O", 0.2859, 0.2641, 0.8629], ["O", 0.8346, 0.6704, 0.959], ["O", 0.9919, 0.5098, 0.661], ["Si", 0.6821, 0.1202, 0.8877], ["Lu", 0.9985, 0.351, 0.932], ["O", 0.3517, 0.1516, 0.9679], ["O", 0.003, 0.1414, 0.8512], ["Si", 0.1231, 0.2063, 0.8774], ["O", 0.2938, 0.153, 0.7213], ["Lu", 0.4189, 0.548, 0.7499], ["O", 0.1641, 0.332, 0.6615], ["O", 0.8924, 0.0543, 0.7522], ["O", 0.3779, 0.0892, 0.7827], ["Lu", 0.2773, 0.1467, 0.8189], ["Lu", 0.845, 0.9898, 0.9333], ["O", 0.5862, 0.9534, 0.8765], ["Lu", 0.3348, 0.3264, 0.6905], ["Lu", 0.7084, 0.2123, 0.6863], ["O", 0.0669, 0.0674, 0.9011], ["Lu", 0.5006, 0.2593, 0.875], ["O", 0.5448, 0.7081, 0.7203], ["O", 0.8899, 0.2502, 0.7978], ["O", 0.1589, 0.8348, 0.9651], ["O", 0.2458, 0.4123, 0.7216], ["Lu", 0.2157, 0.196, 0.9393], ["O", 0.9986, 0.5119, 0.9618], ["O", 0.638, 0.3096, 0.9621], ["Lu", 0.436, 0.8288, 0.9294], ["O", 0.0295, 0.5248, 0.8983], ["Si", 0.4992, 0.1738, 0.9445], ["O", 0.493, 0.4947, 0.6598], ["O", 0.8469, 0.1725, 0.9624], ["Si", 0.3991, 0.9483, 0.7813], ["Si", 0.093, 0.5511, 0.8639], ["O", 0.4168, 0.2304, 0.9196], ["O", 0.6653, 0.8145, 0.6613], ["O", 0.3208, 0.0236, 0.86], ["O", 0.3209, 0.8529, 0.7495], ["O", 0.1763, 0.2561, 0.798], ["O", 0.9061, 0.2878, 0.715], ["Lu", 0.7641, 0.3505, 0.8179], ["O", 0.3112, 0.8394, 0.8086], ["O", 0.4911, 0.0207, 0.9624], ["O", 0.1751, 0.8498, 0.6629], ["O", 0.524, 0.4423, 0.7209], ["O", 0.2147, 0.7252, 0.8589], ["Lu", 0.3393, 0.0261, 0.6938], ["O", 0.8444, 0.163, 0.6597], ["Lu", 0.0648, 0.75, 0.8182], ["Si", 0.1804, 0.6836, 0.7536], ["O", 0.759, 0.889, 0.8263], ["O", 0.569, 0.9924, 0.7858], ["O", 0.2561, 0.8482, 0.9106], ["O", 0.3252, 0.6641, 0.6631], ["O", 0.9847, 0.5132, 0.8346], ["Lu", 0.6262, 0.6248, 0.9259], ["O", 0.5474, 0.1464, 0.7219], ["O", 0.0179, 0.0186, 0.9627], ["O", 0.8443, 0.6713, 0.7203], ["O", 0.1544, 0.3332, 0.9632], ["Lu", 0.3725, 0.5103, 0.8756], ["O", 0.5344, 0.3253, 0.827], ["O", 0.3245, 0.6819, 0.9629], ["O", 0.6918, 0.0149, 0.7101], ["Lu", 0.9102, 0.9076, 0.8626], ["Lu", 0.9437, 0.0644, 0.7983], ["Lu", 0.9927, 0.6828, 0.6872], ["O", 0.6952, 0.2346, 0.8614], ["Lu", 0.1136, 0.4103, 0.8049], ["O", 0.1715, 0.4626, 0.8528], ["Si", 0.2191, 0.8691, 0.8762], ["Lu", 0.1095, 0.4506, 0.6942], ["O", 0.6674, 0.3492, 0.66], ["Lu", 0.7907, 0.5777, 0.7637], ["Lu", 0.5476, 0.8616, 0.831]]}, "structure_after_r2scan": {"lattice_angstrom": [[9.228, 5.328, 0.0], [-9.228, 5.328, 0.0], [0.0, 0.0, 43.944]], "sites_fractional": [["Si", 0.9968, 0.4997, 0.6231], ["Si", 0.1686, 0.8358, 0.6242], ["Si", 0.999, 0.9984, 0.6267], ["Si", 0.1656, 0.3309, 0.6237], ["Si", 0.3297, 0.6633, 0.6257], ["Si", 0.3344, 0.166, 0.6224], ["Si", 0.4977, 0.4977, 0.6226], ["Si", 0.6678, 0.829, 0.6238], ["Si", 0.5019, 0.0017, 0.6238], ["Si", 0.6661, 0.3372, 0.6234], ["Si", 0.8321, 0.6655, 0.6217], ["Si", 0.836, 0.1636, 0.6227], ["C", 0.1662, 0.6672, 0.6103], ["C", 0.3348, 0.9992, 0.6094], ["C", 0.1653, 0.1643, 0.6101], ["C", 0.3312, 0.4993, 0.6097], ["C", 0.4995, 0.8319, 0.6111], ["C", 0.4989, 0.3327, 0.6084], ["C", 0.665, 0.6643, 0.6085], ["C", 0.8334, 0.9962, 0.6096], ["C", 0.6682, 0.1677, 0.6099], ["C", 0.8329, 0.4999, 0.6083], ["C", 0.0015, 0.8345, 0.6101], ["C", 0.0005, 0.3337, 0.6095], ["Si", 0.1666, 0.6668, 0.5668], ["Si", 0.3335, 0.9994, 0.5663], ["Si", 0.1659, 0.1659, 0.5668], ["Si", 0.3326, 0.4999, 0.5666], ["Si", 0.4998, 0.8329, 0.5671], ["Si", 0.4998, 0.3333, 0.566], ["Si", 0.6662, 0.6663, 0.566], ["Si", 0.8335, 0.9988, 0.5666], ["Si", 0.6668, 0.1667, 0.5666], ["Si", 0.8332, 0.4997, 0.5659], ["Si", 0.0007, 0.8341, 0.5668], ["Si", 0.0003, 0.3337, 0.5664], ["C", 0.1667, 0.5, 0.5521], ["C", 0.3333, 0.8333, 0.5521], ["C", 0.1667, 1.0, 0.5521], ["C", 0.3333, 0.3333, 0.5521], ["C", 0.5, 0.6667, 0.5521], ["C", 0.5, 0.1667, 0.5521], ["C", 0.6667, 0.5, 0.5521], ["C", 0.8333, 0.8333, 0.5521], ["C", 0.6667, 1.0, 0.5521], ["C", 0.8333, 0.3333, 0.5521], ["C", 0.0, 0.6667, 0.5521], ["C", 0.0, 0.1667, 0.5521], ["Si", 0.1667, 0.5, 0.509], ["Si", 0.3333, 0.8333, 0.509], ["Si", 0.1667, 1.0, 0.509], ["Si", 0.3333, 0.3333, 0.509], ["Si", 0.5, 0.6667, 0.509], ["Si", 0.5, 0.1667, 0.509], ["Si", 0.6667, 0.5, 0.509], ["Si", 0.8333, 0.8333, 0.509], ["Si", 0.6667, 1.0, 0.509], ["Si", 0.8333, 0.3333, 0.509], ["Si", 0.0, 0.6667, 0.509], ["Si", 0.0, 0.1667, 0.509], ["C", 0.1667, 0.6667, 0.4947], ["C", 0.3333, 0.0, 0.4947], ["C", 0.1667, 0.1667, 0.4947], ["C", 0.3333, 0.5, 0.4947], ["C", 0.5, 0.8333, 0.4947], ["C", 0.5, 0.3333, 0.4947], ["C", 0.6667, 0.6667, 0.4947], ["C", 0.8333, 0.0, 0.4947], ["C", 0.6667, 0.1667, 0.4947], ["C", 0.8333, 0.5, 0.4947], ["C", 0.0, 0.8333, 0.4947], ["C", 0.0, 0.3333, 0.4947], ["Si", 0.1667, 0.6667, 0.4517], ["Si", 0.3333, 0.0, 0.4517], ["Si", 0.1667, 0.1667, 0.4517], ["Si", 0.3333, 0.5, 0.4517], ["Si", 0.5, 0.8333, 0.4517], ["Si", 0.5, 0.3333, 0.4517], ["Si", 0.6667, 0.6667, 0.4517], ["Si", 0.8333, 0.0, 0.4517], ["Si", 0.6667, 0.1667, 0.4517], ["Si", 0.8333, 0.5, 0.4517], ["Si", 0.0, 0.8333, 0.4517], ["Si", 0.0, 0.3333, 0.4517], ["C", 1.0, 0.5, 0.4375], ["C", 0.1667, 0.8333, 0.4375], ["C", 0.0, 0.0, 0.4375], ["C", 0.1667, 0.3333, 0.4375], ["C", 0.3333, 0.6667, 0.4375], ["C", 0.3333, 0.1667, 0.4375], ["C", 0.5, 0.5, 0.4375], ["C", 0.6667, 0.8333, 0.4375], ["C", 0.5, 1.0, 0.4375], ["C", 0.6667, 0.3333, 0.4375], ["C", 0.8333, 0.6667, 0.4375], ["C", 0.8333, 0.1667, 0.4375], ["Si", 1.0, 0.5, 0.3944], ["Si", 0.1667, 0.8333, 0.3944], ["Si", 0.0, 0.0, 0.3944], ["Si", 0.1667, 0.3333, 0.3944], ["Si", 0.3333, 0.6667, 0.3944], ["Si", 0.3333, 0.1667, 0.3944], ["Si", 0.5, 0.5, 0.3944], ["Si", 0.6667, 0.8333, 0.3944], ["Si", 0.5, 1.0, 0.3944], ["Si", 0.6667, 0.3333, 0.3944], ["Si", 0.8333, 0.6667, 0.3944], ["Si", 0.8333, 0.1667, 0.3944], ["C", 0.1667, 0.6667, 0.3801], ["C", 0.3333, 0.0, 0.3801], ["C", 0.1667, 0.1667, 0.3801], ["C", 0.3333, 0.5, 0.3801], ["C", 0.5, 0.8333, 0.3801], ["C", 0.5, 0.3333, 0.3801], ["C", 0.6667, 0.6667, 0.3801], ["C", 0.8333, 0.0, 0.3801], ["C", 0.6667, 0.1667, 0.3801], ["C", 0.8333, 0.5, 0.3801], ["C", 0.0, 0.8333, 0.3801], ["C", 0.0, 0.3333, 0.3801], ["H", 0.1667, 0.6667, 0.3557], ["H", 0.3333, 0.0, 0.3557], ["H", 0.1667, 0.1667, 0.3557], ["H", 0.3333, 0.5, 0.3557], ["H", 0.5, 0.8333, 0.3557], ["H", 0.5, 0.3333, 0.3557], ["H", 0.6667, 0.6667, 0.3557], ["H", 0.8333, 0.0, 0.3557], ["H", 0.6667, 0.1667, 0.3557], ["H", 0.8333, 0.5, 0.3557], ["H", 0.0, 0.8333, 0.3557], ["H", 0.0, 0.3333, 0.3557], ["Si", 0.9997, 0.5031, 0.9998], ["Si", 0.1654, 0.8337, 0.0014], ["Si", 0.0037, 0.0017, 0.0003], ["Si", 0.1666, 0.3367, 0.0007], ["Si", 0.3296, 0.6674, 0.9993], ["Si", 0.3384, 0.1647, 0.0047], ["Si", 0.4973, 0.4976, 0.9986], ["Si", 0.6637, 0.8329, 0.9982], ["Si", 0.4979, 0.0024, 0.0006], ["Si", 0.6631, 0.3316, 0.9996], ["Si", 0.8324, 0.6678, 0.9972], ["Si", 0.8353, 0.1679, 0.9993], ["C", 0.1646, 0.6663, 0.0149], ["C", 0.3328, 0.9965, 0.0166], ["C", 0.1693, 0.1689, 0.0144], ["C", 0.3333, 0.502, 0.0138], ["C", 0.4996, 0.8351, 0.0131], ["C", 0.5019, 0.3357, 0.0155], ["C", 0.6658, 0.6673, 0.0123], ["C", 0.8331, 0.9992, 0.013], ["C", 0.6675, 0.1671, 0.0138], ["C", 0.8309, 0.5005, 0.0125], ["C", 0.9971, 0.8328, 0.0141], ["C", 0.9992, 0.3355, 0.0141], ["Si", 0.1662, 0.6661, 0.0574], ["Si", 0.3333, 0.9985, 0.0584], ["Si", 0.167, 0.1671, 0.0576], ["Si", 0.3334, 0.5005, 0.0569], ["Si", 0.5001, 0.8337, 0.0568], ["Si", 0.501, 0.3346, 0.0578], ["Si", 0.6668, 0.6669, 0.0563], ["Si", 0.8328, 0.9992, 0.0567], ["Si", 0.667, 0.1667, 0.057], ["Si", 0.8326, 0.5002, 0.0565], ["Si", 0.9985, 0.8326, 0.057], ["Si", 0.9998, 0.3341, 0.0572], ["C", 0.1667, 0.5, 0.0715], ["C", 0.3333, 0.8333, 0.0715], ["C", 0.1667, 1.0, 0.0715], ["C", 0.3333, 0.3333, 0.0715], ["C", 0.5, 0.6667, 0.0715], ["C", 0.5, 0.1667, 0.0715], ["C", 0.6667, 0.5, 0.0715], ["C", 0.8333, 0.8333, 0.0715], ["C", 0.6667, 1.0, 0.0715], ["C", 0.8333, 0.3333, 0.0715], ["C", 0.0, 0.6667, 0.0715], ["C", 0.0, 0.1667, 0.0715], ["Si", 0.1667, 0.5, 0.1146], ["Si", 0.3333, 0.8333, 0.1146], ["Si", 0.1667, 1.0, 0.1146], ["Si", 0.3333, 0.3333, 0.1146], ["Si", 0.5, 0.6667, 0.1146], ["Si", 0.5, 0.1667, 0.1146], ["Si", 0.6667, 0.5, 0.1146], ["Si", 0.8333, 0.8333, 0.1146], ["Si", 0.6667, 1.0, 0.1146], ["Si", 0.8333, 0.3333, 0.1146], ["Si", 0.0, 0.6667, 0.1146], ["Si", 0.0, 0.1667, 0.1146], ["C", 0.1667, 0.6667, 0.1289], ["C", 0.3333, 0.0, 0.1289], ["C", 0.1667, 0.1667, 0.1289], ["C", 0.3333, 0.5, 0.1289], ["C", 0.5, 0.8333, 0.1289], ["C", 0.5, 0.3333, 0.1289], ["C", 0.6667, 0.6667, 0.1289], ["C", 0.8333, 0.0, 0.1289], ["C", 0.6667, 0.1667, 0.1289], ["C", 0.8333, 0.5, 0.1289], ["C", 0.0, 0.8333, 0.1289], ["C", 0.0, 0.3333, 0.1289], ["Si", 0.1667, 0.6667, 0.1719], ["Si", 0.3333, 0.0, 0.1719], ["Si", 0.1667, 0.1667, 0.1719], ["Si", 0.3333, 0.5, 0.1719], ["Si", 0.5, 0.8333, 0.1719], ["Si", 0.5, 0.3333, 0.1719], ["Si", 0.6667, 0.6667, 0.1719], ["Si", 0.8333, 0.0, 0.1719], ["Si", 0.6667, 0.1667, 0.1719], ["Si", 0.8333, 0.5, 0.1719], ["Si", 0.0, 0.8333, 0.1719], ["Si", 0.0, 0.3333, 0.1719], ["C", 1.0, 0.5, 0.1861], ["C", 0.1667, 0.8333, 0.1861], ["C", 0.0, 0.0, 0.1861], ["C", 0.1667, 0.3333, 0.1861], ["C", 0.3333, 0.6667, 0.1861], ["C", 0.3333, 0.1667, 0.1861], ["C", 0.5, 0.5, 0.1861], ["C", 0.6667, 0.8333, 0.1861], ["C", 0.5, 1.0, 0.1861], ["C", 0.6667, 0.3333, 0.1861], ["C", 0.8333, 0.6667, 0.1861], ["C", 0.8333, 0.1667, 0.1861], ["Si", 1.0, 0.5, 0.2292], ["Si", 0.1667, 0.8333, 0.2292], ["Si", 0.0, 0.0, 0.2292], ["Si", 0.1667, 0.3333, 0.2292], ["Si", 0.3333, 0.6667, 0.2292], ["Si", 0.3333, 0.1667, 0.2292], ["Si", 0.5, 0.5, 0.2292], ["Si", 0.6667, 0.8333, 0.2292], ["Si", 0.5, 1.0, 0.2292], ["Si", 0.6667, 0.3333, 0.2292], ["Si", 0.8333, 0.6667, 0.2292], ["Si", 0.8333, 0.1667, 0.2292], ["C", 0.1667, 0.6667, 0.2435], ["C", 0.3333, 0.0, 0.2435], ["C", 0.1667, 0.1667, 0.2435], ["C", 0.3333, 0.5, 0.2435], ["C", 0.5, 0.8333, 0.2435], ["C", 0.5, 0.3333, 0.2435], ["C", 0.6667, 0.6667, 0.2435], ["C", 0.8333, 0.0, 0.2435], ["C", 0.6667, 0.1667, 0.2435], ["C", 0.8333, 0.5, 0.2435], ["C", 0.0, 0.8333, 0.2435], ["C", 0.0, 0.3333, 0.2435], ["H", 0.1667, 0.6667, 0.2679], ["H", 0.3333, 0.0, 0.2679], ["H", 0.1667, 0.1667, 0.2679], ["H", 0.3333, 0.5, 0.2679], ["H", 0.5, 0.8333, 0.2679], ["H", 0.5, 0.3333, 0.2679], ["H", 0.6667, 0.6667, 0.2679], ["H", 0.8333, 0.0, 0.2679], ["H", 0.6667, 0.1667, 0.2679], ["H", 0.8333, 0.5, 0.2679], ["H", 0.0, 0.8333, 0.2679], ["H", 0.0, 0.3333, 0.2679], ["O", 0.8448, 0.1562, 0.9032], ["Lu", 0.6613, 0.6253, 0.6918], ["O", 0.7221, 0.3439, 0.7686], ["O", 0.5914, 0.1475, 0.913], ["O", 0.3402, 0.1631, 0.6596], ["O", 0.0519, 0.8049, 0.8727], ["Lu", 0.9109, 0.0751, 0.7001], ["Lu", 0.7567, 0.1453, 0.7532], ["O", 0.506, 0.0094, 0.6623], ["O", 0.172, 0.3312, 0.9035], ["O", 0.829, 0.663, 0.6587], ["O", 0.0455, 0.6689, 0.7718], ["O", 0.1335, 0.6362, 0.7184], ["O", 0.5777, 0.4878, 0.8814], ["O", 0.0669, 0.945, 0.8167], ["O", 0.8261, 0.5991, 0.8132], ["O", 0.5763, 0.5224, 0.7785], ["Lu", 0.0331, 0.6938, 0.9335], ["O", 0.4763, 0.6359, 0.8361], ["Lu", 0.5159, 0.8295, 0.6887], ["O", 0.4959, 0.4879, 0.962], ["Lu", 0.6133, 0.5459, 0.8258], ["O", 0.7969, 0.8154, 0.9029], ["O", 0.9942, 0.9982, 0.6638], ["O", 0.2358, 0.5744, 0.7704], ["O", 0.4683, 0.6606, 0.9093], ["O", 0.6594, 0.836, 0.9596], ["Lu", 0.4896, 0.2589, 0.7494], ["O", 0.2932, 0.2608, 0.8626], ["O", 0.8372, 0.6693, 0.9589], ["O", 0.9918, 0.5056, 0.6609], ["Si", 0.6913, 0.1195, 0.8881], ["Lu", 0.005, 0.3496, 0.9327], ["O", 0.3568, 0.153, 0.9681], ["O", 0.0115, 0.1404, 0.8509], ["Si", 0.131, 0.2052, 0.8774], ["O", 0.2957, 0.1489, 0.7211], ["Lu", 0.4214, 0.5416, 0.7497], ["O", 0.1647, 0.3282, 0.6614], ["O", 0.8986, 0.0528, 0.752], ["O", 0.3809, 0.0829, 0.7824], ["Lu", 0.2829, 0.1396, 0.8193], ["Lu", 0.8484, 0.9875, 0.9336], ["O", 0.5948, 0.9505, 0.8781], ["Lu", 0.3372, 0.3235, 0.6899], ["Lu", 0.7089, 0.2097, 0.6861], ["O", 0.0737, 0.0649, 0.9008], ["Lu", 0.5071, 0.2528, 0.8752], ["O", 0.5441, 0.7023, 0.7203], ["O", 0.8967, 0.2457, 0.7979], ["O", 0.1609, 0.8349, 0.965], ["O", 0.2474, 0.4085, 0.7214], ["Lu", 0.2187, 0.1927, 0.9396], ["O", 0.0004, 0.5099, 0.9617], ["O", 0.6408, 0.3096, 0.9621], ["Lu", 0.4443, 0.8244, 0.9303], ["O", 0.0347, 0.5197, 0.8983], ["Si", 0.5032, 0.1721, 0.9446], ["O", 0.4942, 0.4928, 0.6598], ["O", 0.849, 0.1702, 0.9621], ["Si", 0.4011, 0.9413, 0.7815], ["Si", 0.1002, 0.5461, 0.8642], ["O", 0.4159, 0.219, 0.9191], ["O", 0.665, 0.8116, 0.6614], ["O", 0.3278, 0.018, 0.86], ["O", 0.3257, 0.8471, 0.7494], ["O", 0.1851, 0.2512, 0.7976], ["O", 0.9079, 0.2857, 0.7149], ["Lu", 0.7713, 0.3459, 0.8177], ["O", 0.3079, 0.8315, 0.8081], ["O", 0.4933, 0.0189, 0.962], ["O", 0.1753, 0.8469, 0.6626], ["O", 0.5258, 0.4374, 0.7206], ["O", 0.2219, 0.7199, 0.8592], ["Lu", 0.3395, 0.0228, 0.6928], ["O", 0.8438, 0.1592, 0.6596], ["Lu", 0.0695, 0.7432, 0.8184], ["Si", 0.1837, 0.6787, 0.7536], ["O", 0.7682, 0.8883, 0.8265], ["O", 0.571, 0.9859, 0.7865], ["O", 0.2647, 0.8443, 0.9109], ["O", 0.3247, 0.6611, 0.6632], ["O", 0.9903, 0.5078, 0.8352], ["Lu", 0.6345, 0.6216, 0.9265], ["O", 0.5487, 0.1408, 0.7216], ["O", 0.02, 0.017, 0.9626], ["O", 0.8458, 0.6646, 0.7202], ["O", 0.1585, 0.3314, 0.9632], ["Lu", 0.3817, 0.5064, 0.8762], ["O", 0.5393, 0.3169, 0.8268], ["O", 0.3248, 0.6769, 0.9628], ["O", 0.6947, 0.0101, 0.7103], ["Lu", 0.92, 0.9064, 0.8632], ["Lu", 0.9514, 0.0591, 0.7981], ["Lu", 0.9954, 0.6796, 0.6867], ["O", 0.7014, 0.227, 0.8605], ["Lu", 0.1207, 0.4039, 0.8051], ["O", 0.1807, 0.4596, 0.8529], ["Si", 0.2267, 0.8637, 0.8766], ["Lu", 0.1115, 0.4477, 0.6939], ["O", 0.6668, 0.3458, 0.6601], ["Lu", 0.7948, 0.5693, 0.7633], ["Lu", 0.5585, 0.8593, 0.8321]]}, "definitions": "The barrier for holes is the channel's valence edge less the insulator's, and that for electrons is the insulator's conduction edge less the channel's. By our own rule, the glass's valence edge passes over one filled level for every 20 anions, which in oxides usually puts it 0.2 to 0.7 eV under the highest, and with nitrogen can put it further. Its conduction edge passes over up to as many empty levels that are spread over fewer than ten atoms.", "run_times": ["r²SCAN and HSE06 on the channel's crystal (8 atoms): 8 s on 16 vCPUs (Intel Xeon).", "melt, quench and vibrations of the glass with PET-MAD, 6 runs (104 atoms): 1,004 to 2,505 s each on 4 vCPUs (AMD EPYC, Intel Xeon).", "r²SCAN relaxation of the glass in the DFT code, 6 runs (104 atoms): 158 to 762 s each on 16 vCPUs (AMD EPYC, Intel Xeon).", "levels of the glass in the DFT code, once with HSE06 and twice with dielectric-dependent PBE0, 6 runs (104 atoms): 435 to 1,070 s each on 16 vCPUs (AMD EPYC, Intel Xeon).", "melt and quench of the insulator on the channel with PET-MAD, 10 runs (271 atoms): 732 to 2,249 s each on 16 vCPUs (AMD EPYC, Intel Xeon).", "r²SCAN relaxation of the stack in the DFT code, 10 runs (367 atoms): 193 to 466 s each on 16 vCPUs (AMD EPYC, Intel Xeon)."]}